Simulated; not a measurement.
{"formula": "BaCa(SeO4)2", "space_group": "R-3", "property": "Bader charges", "method": {"name": "r²SCAN, with Bader's analysis of the density", "program": "our DFT code", "known_error": "In our tests on over 100 crystals, our DFT code's and VASP's mean charges of an element differed by 0.01 e in the median, and by about 0.3 e at most, in perchlorates, where our DFT code's match a calculation with all the electrons."}, "notes": ["A Bader charge is not an oxidation state: in a salt it's usually smaller, and in an alloy it also counts how the atoms share the space.", "Our own script averages the atoms' charges, and gives any maximum of the density on a bond between two like atoms of a non-metal or metalloid to those atoms.", "The remaining notes are on the crystal's structure and ground state.", "The gap in r²SCAN is typically 20 to 30% too narrow, by our tests."], "values": {"mean_charges_e": {"Ba": 1.7, "Ca": 1.68, "Se": 2.95, "O": -1.16}, "mean_basin_volumes_Å3": {"Ba": 24.2, "Ca": 12.2, "Se": 8.2, "O": 16.0}}, "structure": {"cell": {"a": 5.222, "c": 22.931}, "sites": [["Ba", "3a", 0, 0, 0], ["Ca", "3b", 0, 0, 0.5], ["Se", "6c", 0, 0, 0.2502], ["O", "6c", 0, 0, 0.3221], ["O", "18f", 0.0164, 0.3083, 0.7716]], "relaxed_in": "r²SCAN", "starting_structure": "a calculated one from the Alexandria database"}, "ground_state": {"method": "r²SCAN", "program": "our DFT code", "energy_above_hull_meV_per_atom": 36, "magnetic_order": "none"}, "run_times": {"this_property": ["Our DFT code, r²SCAN single point with Bader charges (12 atoms, 196 k-points): 16 s on 4 vCPUs (AMD EPYC)."]}}